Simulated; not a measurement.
{"formula": "Sc4Au2In5", "space_group": "P2/m", "property": "plasma frequency and Fermi velocity", "method": {"name": "r²SCAN", "program": "The DFT code and BoltzTraP2 26.3.1", "known_error": "In our tests on 28 metals, its plasma frequencies missed the measured ones by 13% in the median and were mostly too high, most of all in the magnets Fe and FeSn, at 1.7 and 2.6 times the measured."}, "notes": ["BoltzTraP2 interpolated the bands from 1740 irreducible k-points. The sums over the Fermi surface are at 300 K, without spin–orbit coupling. The plasma frequency is Drude's, unscreened. All electrons are taken to have one mean free path λ, which isn't calculated. Correlations that make electrons heavier are left out."], "values": {"plasma_frequency_eV": 3.8, "rms_fermi_velocity_1e5_m_per_s": 5.21, "resistivity_times_mean_free_path_1e-16_ohm_m2": 18.5, "lowest_plasma_frequency_eV": 2.79, "highest_plasma_frequency_eV": 5.01, "resistivity_times_mean_free_path_along_best_axis_1e-16_ohm_m2": 11.1, "resistivity_times_mean_free_path_along_worst_axis_1e-16_ohm_m2": 32.7}, "structure": {"cell": {"a": 7.602, "b": 3.364, "c": 9.453, "beta": 94.36}, "sites": [["Sc", "2m", 0.2761, 0, 0.5694], ["Sc", "2m", 0.3071, 0, 0.1365], ["Au", "2n", 0.4198, 0.5, 0.362], ["In", "1b", 0, 0.5, 0], ["In", "2n", 0.0366, 0.5, 0.3287], ["In", "2n", 0.3431, 0.5, 0.8604]], "relaxed_in": "r²SCAN", "starting_structure": "a calculated one from the Alexandria database"}, "ground_state": {"method": "r²SCAN", "program": "dft", "energy_above_hull_meV_per_atom": 27, "magnetic_order": "none"}, "notes_on_the_results": {"notes": ["The plasma frequency is 5.01 eV along b, 3.23 at 18° from the normal to the bc plane and 2.79 at 18° from c, with a root mean square of 3.80. On their own k-mesh, these sums have 0.45 states per eV and atom at the Fermi level.", "The resistivity times λ is 11.1 × 10⁻¹⁶ Ω m² along b, 24.2 at 14° from the normal to the bc plane and 32.7 at 14° from c, with a harmonic mean of 18.5."]}, "run_times": {"this_property": ["r²SCAN single point with band energies, 7 runs (11 atoms, 180 k-points): from 13 s (bands at 88 k-points) to 54 s (bands at 1,740 k-points) on 16 vCPUs (AMD EPYC), summing to 3.0 min.", "BoltzTraP2, band interpolation and Boltzmann transport, 4 runs (11 atoms, 8 bands): from 3 s (88 irreducible k-points) to 17 s (1,740 irreducible k-points) on 4 vCPUs (AMD EPYC), summing to 30 s.", "Together these used 49 vCPU-minutes."]}}